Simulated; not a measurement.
{"formula": "Bi3InO6", "space_group": "R-3", "property": "point defect", "of": {"defect": "Sn on Bi's site"}, "method": {"name": "DD-RSH-CAM supercell at one k-point, with the atoms held where r²SCAN left them after a search in PBEsol, and corrected for its size", "program": "VASP 6.6.1, with our DFT code for the band gap and the permittivities, and pydefect 0.10.1 for the correction", "known_error": "Seventeen donors' levels were 0.19 eV from measured ones on average, but the six deeper than 0.1 eV were 0.4 off and the worst 1.7."}, "notes": ["Charges from +1 to −1 were calculated, in a supercell of 60 atoms whose images lie 10.3 Å apart. There, at one mean-value k-point, away from Γ, VASP relaxed ten defect structures with PBEsol, and then, with r²SCAN, the best at each charge that the defect held. A relaxation stops, often at its first step in the second functional, once it is predicted to gain under 4 meV more in the first or 8 meV in the second, and that gain is counted. One that runs out of steps may have up to 50 meV left. The size correction (after Kumagai and Oba) uses a static permittivity of 15 to 28 by axis.", "VASP then ran DD-RSH-CAM on four of the defect's structures and on the perfect cell, with the atoms held. Those are the states that were stable in r²SCAN or might become so, and the hybrid hasn't tested any other charge. The valence-band top is the perfect cell's highest level, moved by r²SCAN's step from its k-point to the true top, and the gap of 4.0 eV is DD-RSH-CAM's by our DFT code. These values leave out spin–orbit coupling, which narrows the ground state's gap by 0.23 eV. DD-RSH-CAM's share of exact exchange falls from 100% at short range to 19% at long range, which is the inverse of the crystal's electronic permittivity, and is half way between at 0.4 Å.", "Only the nearest neighbours are listed, so longer bonds may be left out.", "In our tests on nine oxides of Zn, Cd or main-group metals, DD-RSH-CAM's gap was always wider than the measured one, by 0.7 eV on average. So this gap may be too wide, and levels may lie nearer one edge or both than is given.", "The remaining notes are on the crystal's structure and ground state.", "With spin–orbit coupling a gap in r²SCAN is usually too narrow, so it needn't be nearer the real one than the gap without."], "caution": "Some of these results are doubtful; see the notes after them.", "structure": {"cell": {"a": 10.327, "c": 10.749}, "sites": [["Bi", "18f", 0.05, 0.2571, 0.2031], ["In", "3a", 0, 0, 0], ["In", "3b", 0, 0, 0.5], ["O", "18f", 0.0202, 0.1725, 0.8715], ["O", "18f", 0.0562, 0.2017, 0.3936]], "relaxed_in": "r²SCAN", "starting_structure": "a calculated one from the Alexandria database"}, "values": {"host_band_gap_eV": 4.01, "stable_charges": [1, -1], "transition_levels": [{"charges": "+1/-1", "above_valence_band_eV": 2.67, "below_conduction_band_eV": 1.33}]}, "ground_state": {"method": "r²SCAN", "program": "our DFT code", "energy_above_hull_meV_per_atom": 59, "magnetic_order": "none"}, "notes_on_the_results": {"notes": ["As the Fermi level rises through the gap, the defect's charge goes from +1 to −1. (+1/−1) lies 2.67 eV above the valence-band top and 1.33 eV below the conduction-band bottom. It takes more than one electron at once (negative U), and there the charge 0 lies 0.41 eV higher.", "Counting from the valence-band top, the study from r²SCAN's energies, in HSE06's gap of 3.4 eV, has (+1/−1) at 2.23 eV. That puts (+1/−1) 1.16 eV below HSE06's conduction-band bottom.", "At a charge of −1, it has 3 O at 2.11 to 2.25 Å, where Bi had 4 O at 2.14 to 2.42 Å (of which 1 O is now 3.05 Å away). At a charge of +1, it has 6 O at 2.06 to 2.29 Å, where Bi had 4 O at 2.14 to 2.42 Å.", "At a charge of 0, DD-RSH-CAM leaves a force of 0.7 eV/Å, net of any in the perfect cell, on an atom of a localised state that misses being stable by 0.41 eV, so that state might gain up to some tenths of an eV by relaxing.", "The remaining notes are on the crystal's structure and ground state.", "Without spin–orbit coupling, a wide gap in r²SCAN of an oxide of Bi is typically within about 10% of the measured edge of absorption."]}, "run_times": {"this_property": ["Our DFT code, r²SCAN DFPT permittivity and Born charges with their ground state (20 atoms, 54 k-points, further k-points of its own for the field's response): 16 s on 16 vCPUs (AMD EPYC).", "Our DFT code, RPA@r²SCAN dielectric matrix at one q-point with its ground state (20 atoms, 4 k-points, 1,381 empty bands, 150 eV screening cutoff): 28 s on 16 vCPUs (AMD EPYC).", "Our DFT code, DD-RSH-CAM single point (20 atoms, 54 k-points): 1.9 min on 16 vCPUs (AMD EPYC).", "Our DFT code, DD-RSH-CAM's screened stand-in single point with band energies (20 atoms, 54 k-points, bands at 3 k-points): 3.2 min on 16 vCPUs (AMD EPYC).", "Our DFT code, r²SCAN single point (20 atoms, 54 k-points): 14 s on 4 vCPUs (Intel Xeon Platinum 8488C).", "Our DFT code, HSE06 single point with band energies (20 atoms, 54 k-points, bands at 3 k-points): 2.9 min on 16 vCPUs (AMD EPYC).", "Our DFT code, r²SCAN single point with band energies (20 atoms, 81 k-points, bands at 4 k-points): 11 s on 4 vCPUs (Intel Xeon 6975P-C).", "Our DFT code, r²SCAN DFPT Γ-point phonons, permittivity and Born charges with their ground state (20 atoms, 54 k-points, further k-points of its own for the field's response): 74 s on 16 vCPUs (AMD EPYC).", "pydefect, finite-size charge corrections, 14 runs: 2 to 3 s each on 4 vCPUs, summing to 31 s.", "Its runs, timed or not, include those on the perfect crystal, and the semilocal search for the defect's structures."]}}